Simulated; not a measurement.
{"formula": "MgSc2S4", "space_group": "Pnma", "property": "refractive index and optical absorption", "method": {"name": "r²SCAN by independent particles, moved to HSE06's gap, without excitons, local fields, phonons or spin–orbit coupling", "program": "dft", "known_error": "In our tests on 54 crystals with direct gaps over 1.2 eV, it missed the refractive index measured below the gap by 3% on average, while Abbe numbers were about a quarter too high, and absorption near the edge was often only half the measured."}, "notes": ["The onsets share the error of HSE06's gap. In our tests on 150 semiconductors to which it gave 1 to 4 eV, HSE06 missed the measured gap by 0.3 eV on average, and was up to about 1 eV too narrow in ionic ones.", "The remaining notes are on the crystal's structure and ground state.", "The gap in r²SCAN is typically 20 to 30% too narrow, by our tests."], "values": {"refractive_index_at_long_wavelengths": 2.43, "electronic_permittivity": 5.92, "refractive_index_at_589_nm": 2.6, "refractive_index_at_589_nm_by_polarisation": {"along a": 2.61, "along b": 2.63, "along c": 2.58}, "birefringence_at_long_wavelengths": 0.028, "birefringence_at_589_nm": 0.047, "abbe_number": 10, "onset_of_direct_absorption_at_1_per_μm_eV": 3.19, "onset_above_band_gap_eV": 0.4, "onset_of_direct_absorption_at_10_per_μm_eV": 3.46, "direct_absorption_at_589_nm_per_μm": 0, "efficiency_of_an_ideal_solar_cell_0.5_μm_thick_by_direct_absorption_percent": 3.3}, "structure": {"cell": {"a": 12.757, "b": 7.43, "c": 6.304}, "sites": [["Mg", "4c", 0.0973, 0.25, 0.4222], ["Sc", "4a", 0, 0, 0], ["Sc", "4c", 0.2654, 0.25, 0.9966], ["S", "4c", 0.089, 0.25, 0.7976], ["S", "4c", 0.4249, 0.25, 0.2494], ["S", "8d", 0.1715, 0.5015, 0.2277]], "relaxed_in": "r²SCAN", "starting_structure": "a calculated one from the Alexandria database"}, "ground_state": {"method": "r²SCAN", "program": "dft", "energy_above_hull_meV_per_atom": 65, "magnetic_order": "none"}, "notes_on_the_results": {"notes": ["Every transition is moved up by 0.71 eV, which makes the least direct gap 2.79 eV, as in HSE06. That is also its band gap.", "The transition across r²SCAN's least direct gap, at Γ, is weak: its Kane energy 2|p|²/m is 0.11 eV, as a mean over polarisations (0.34 along a, 0.00 along b and 0.00 along c). The first transition at that point whose mean Kane energy is 1 eV or more lies 0.49 eV higher.", "Direct absorption that is under 1 per μm, but can still matter in a thick piece, begins at the least direct gap of 2.79 eV.", "The polarisations' onsets lie close together: their spread, from where one reaches 1 per μm to where all do, is 0.05 eV.", "Up to 10 eV, the mean ε₂, smoothed by 0.1 eV, has peaks of 9.1 at 4.2 eV and 7.7 at 6.4 eV.", "Sunlight (AM1.5G) offers 3.2 mA/cm² above the band gap of 2.79 eV, of which a film 500 nm thick on a mirror, with no reflection at its front, absorbs 1.5. With only the radiative loss of a perfect absorber with that gap, a film's efficiency would be 3.3%.", "The remaining notes are on the crystal's structure and ground state.", "The crystal lies 65 meV per atom above another structure of this formula, a measured one (COD 1536490) in space group Fd-3m."]}, "run_times": {"this_property": ["HSE06 single point with band energies (28 atoms, 18 k-points, bands at 7 k-points): 37 s on 32 vCPUs (Intel Xeon).", "r²SCAN single point with independent-particle optics (28 atoms, 36 k-points, 18-point k-mesh for the optics, 265 bands, k·p interpolation between the k-points): 4.6 min on 4 vCPUs (Intel Xeon).", "r²SCAN single point with independent-particle optics (28 atoms, 36 k-points, 1 k-point for the optics, 86 empty bands): 79 s on 4 vCPUs (Intel Xeon).", "Together these used 43 vCPU-minutes."]}}